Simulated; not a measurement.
{"material": "amorphous Sb₂₂S₇₈", "nominal_atomic_percent": {"S": 78.0, "Sb": 22.0}, "how_its_cells_were_made": "A learned potential (a NEP) cooled 6 melts of about 100 atoms (starting temperature 1200 K) at 0.7 K/ps, under 0.3 GPa, and another, PET-MAD, annealed them. VASP, in r²SCAN+rVV10 without spin, then relaxed each glass's atoms and volume at 0 K. The melts were cooled under a load, which was chosen to bring six trial glasses near their measured densities. So fast a quench leaves more disorder than a real glass has, and the composition may really crystallise or unmix.", "cell": "Number 6 of 6. One cell's values scatter about the glass's.", "atoms_in_the_cell": {"S": 78, "Sb": 22}, "structure": {"method": "A learned potential's quench, last relaxed in r²SCAN+rVV10 by our DFT code.", "cubic_cell_side_angstrom": 13.941, "positions_angstrom": {"S": [[1.14, 10.44, 1.44], [5.63, 10.52, 10.21], [7.42, 11.82, 4.46], [7.71, 7.62, 4.99], [5.66, 12.49, 3.65], [10.84, 13.25, 12.76], [3.38, 7.65, 10.78], [0.51, 5.68, 8.8], [13.46, 4.06, 7.97], [7.71, 4.77, 9.71], [8.45, 10.74, 9.03], [5.81, 7.73, 8.11], [4.11, 6.46, 4.68], [7.61, 5.24, 13.77], [5.72, 1.75, 3.74], [2.78, 9.62, 2.31], [10.58, 4.33, 0.67], [11.0, 1.06, 9.05], [12.6, 3.92, 11.61], [2.66, 13.23, 3.02], [11.76, 7.44, 13.02], [5.59, 11.17, 12.15], [12.95, 7.46, 2.45], [2.62, 6.96, 6.03], [0.77, 13.93, 2.48], [12.01, 13.23, 4.38], [8.21, 3.91, 3.78], [9.04, 1.45, 1.3], [9.9, 2.53, 9.92], [1.47, 8.39, 5.04], [5.21, 13.12, 12.06], [0.49, 3.41, 0.8], [10.54, 13.07, 2.98], [6.05, 9.2, 2.46], [9.31, 7.61, 1.54], [5.84, 5.18, 10.43], [10.77, 2.29, 0.54], [10.47, 9.57, 4.41], [7.67, 13.43, 10.22], [2.6, 9.96, 4.35], [0.7, 3.43, 6.43], [3.27, 6.23, 2.82], [3.88, 12.4, 6.48], [3.38, 1.19, 8.52], [8.09, 12.68, 8.41], [10.13, 4.69, 6.73], [10.94, 12.27, 10.95], [3.39, 4.25, 2.21], [6.19, 3.67, 3.26], [0.64, 13.11, 7.91], [6.32, 8.22, 13.03], [12.75, 6.73, 5.84], [8.75, 9.81, 7.25], [10.95, 10.41, 11.89], [8.43, 1.55, 6.65], [2.25, 3.15, 11.22], [11.1, 13.0, 6.24], [0.55, 9.97, 12.14], [5.26, 1.78, 5.78], [9.38, 0.88, 3.23], [0.4, 13.57, 0.53], [9.12, 10.5, 12.78], [12.16, 4.01, 3.69], [3.64, 1.45, 0.2], [4.91, 7.03, 13.86], [1.66, 3.15, 2.44], [1.52, 6.98, 0.03], [7.07, 2.06, 12.11], [2.05, 9.91, 8.28], [1.5, 13.71, 11.33], [6.0, 12.78, 1.57], [13.1, 1.95, 11.74], [8.41, 8.01, 10.43], [9.05, 12.56, 13.46], [12.42, 7.04, 11.17], [9.46, 4.86, 12.96], [11.82, 10.51, 1.32], [12.51, 9.91, 8.85]], "Sb": [[5.92, 7.95, 10.56], [7.43, 2.09, 9.65], [0.72, 5.28, 11.27], [7.86, 3.94, 6.25], [3.7, 12.96, 0.62], [0.08, 10.8, 7.14], [12.73, 9.69, 3.51], [3.01, 0.74, 6.09], [3.08, 8.63, 13.03], [1.37, 1.57, 13.15], [13.62, 8.57, 0.32], [6.21, 9.63, 4.88], [0.94, 1.52, 9.7], [0.22, 5.14, 4.54], [10.9, 1.55, 6.6], [7.19, 7.03, 2.62], [0.37, 8.71, 10.04], [5.76, 3.97, 12.74], [10.81, 5.86, 4.6], [8.25, 7.39, 8.08], [9.47, 9.99, 2.18], [2.94, 12.48, 8.77]]}}, "density": {"method": "The volume that VASP's r²SCAN+rVV10 gave after the learned potential's quench.", "known_error": "It was about 4% under the measured density in 32 chalcogenide glasses and films.", "g_per_cm3": 3.17}, "thermal_conductivity": {"method": "Calculated by the harmonic theory of Allen and Feldman, in r²SCAN+rVV10 without spin, by our plane-wave PAW DFT code. That relaxed the cell's atoms again at its volume, to 0.003 eV/Å, and found its force constants by perturbation theory, at 300 eV and Γ. They were interpolated to 4×4×4 wavevectors, with the long-ranged forces of the Born charges. A mode's diffusivity sums its couplings to the others by the heat flux, and we gave that sum's delta function a Gaussian's standard deviation of 0.54 meV, which is four spacings of the lower half of the modes. The modes have Bose–Einstein statistics, and the structure is frozen at every temperature. Anharmonicity, the long free paths of sound waves, any electrons' heat and a film's interfaces are left out.", "known_error": "It usually reads low, and it failed its check on changes. For about 35 chalcogenide glasses and films at room temperature, it gave a median of about 0.75 of the measured value, and 0.6 to 1.15 for eight in ten. Most bulk selenides read about 0.7, as did Ge₂Sb₂Te₅, the best-measured film, while one laboratory's films and two Te-rich glasses mostly read high. It followed the changes among bulk Ge–Ga–Se glasses, but among like tellurides it did worse than assuming none. Other temperatures are unchecked, and many such glasses soften or crystallise below 600 K.", "at_300_k_w_per_m_k": 0.175, "along_x_y_and_z_at_300_k_w_per_m_k": [0.14, 0.21, 0.173], "by_temperature_w_per_m_k": {"100 K": 0.148, "150 K": 0.162, "200 K": 0.169, "250 K": 0.173, "300 K": 0.175, "400 K": 0.177, "500 K": 0.178, "600 K": 0.178}}, "run_times": ["r²SCAN+rVV10 relaxation, perturbation theory with a field and Allen–Feldman sums in our DFT code (100 atoms): 657 s on 16 vCPUs (AMD EPYC)."]}